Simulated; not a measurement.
{"formula": "MgGeN2", "space_group": "I-42d", "property": "point defect", "of": {"defect": "Sb on Ge's site"}, "method": {"name": "HSE06 supercell at one k-point, with the atoms held where r²SCAN left them after a search in PBEsol, and corrected for its size", "program": "VASP 6.6.1, with our DFT code for the band gap and the permittivities, and pydefect 0.10.1 for the correction"}, "notes": ["Charges from +1 to −1 were calculated, in a supercell of 80 atoms whose images lie 9.8 Å apart. There, at one mean-value k-point, away from Γ, VASP relaxed ten defect structures with PBEsol, and then, with r²SCAN, the best at each charge that the defect held. A relaxation stops, often at its first step in the second functional, once it is predicted to gain under 4 meV more in the first or 8 meV in the second, and that gain is counted. One that runs out of steps may have up to 50 meV left. The size correction (after Kumagai and Oba) uses a static permittivity of 8.3 to 9.7 by axis.", "Only the nearest neighbours are listed, so longer bonds may be left out.", "The remaining notes are on the crystal's structure and ground state.", "The gap in r²SCAN is typically 20 to 30% too narrow, by our tests."], "caution": "Some of these results are doubtful; see the notes after them.", "structure": {"cell": {"a": 4.681, "c": 8.559}, "sites": [["Mg", "4a", 0, 0, 0], ["Ge", "4b", 0, 0, 0.5], ["N", "8d", 0.2889, 0.25, 0.125]], "relaxed_in": "r²SCAN", "starting_structure": "a calculated one from the Alexandria database"}, "values": {"host_band_gap_eV": 3.96, "stable_charges": null, "transition_levels": [{"charges": "+1/-1", "above_valence_band_eV": null, "below_conduction_band_eV": null}]}, "ground_state": {"method": "r²SCAN", "program": "our DFT code", "energy_above_hull_meV_per_atom": 27, "magnetic_order": "none"}, "notes_on_the_results": {"notes": ["VASP then ran HSE06 on two of the defect's structures and on the perfect cell, with the atoms held. Those are the states that were stable in r²SCAN or might become so, and the hybrid hasn't tested any other charge. The valence-band top is the perfect cell's highest level, moved by r²SCAN's step from its k-point to the true top, and the gap of 4.0 eV is HSE06's by our DFT code.", "As the Fermi level rises through the gap, the defect's charge seems to go from +1 to −1. (+1/−1) isn't settled: at a charge of 0, the search for a trapped electron found only one that has at most a quarter of its orbital on any one atom, and whose depth this method can't give. Such a carrier can still be a small polaron that one atom shares with its neighbours. By r²SCAN or r²SCAN+rVV10, with the self-interaction taken out, most that we examined had over two thirds of their orbital on seven atoms. Whatever that state's energy, the charges +1 and −1 cross 3.78 eV above the valence-band top and 0.18 eV below the conduction-band bottom, so the donor level is at least that deep. The charge of −1 may not be stable at all, since the state at a charge of 0 may lie lower.", "Counting from the valence-band top, the study from r²SCAN's energies, in the same gap, has (+1/−1) unsettled at 3.71 eV. Not all of that study's levels are settled.", "At a charge of +1, it has 4 N at 1.99 Å, where Ge had 4 N at 1.87 Å. At a charge of −1, it has 4 N at 2.14 Å, where Ge had 4 N at 1.87 Å, and lies 0.4 Å off the site.", "HSE06 often makes so wide a gap too narrow, by a few tenths of an eV or, in the widest, by over 2 eV, so levels may lie further from one edge or both than is given, and one just inside the true gap may be missed.", "The remaining notes are on the crystal's structure and ground state.", "The crystal lies 27 meV per atom above another structure of this formula, one from the Materials Project in space group Pna2_1."], "on_the_method": {"known_error": "Twenty donors' levels were 0.13 eV from measured ones on average, but the eight deeper than 0.1 eV were 0.3 off and the worst 1.2."}}, "run_times": {"this_property": ["Our DFT code, r²SCAN single point (8 atoms, 5×5×5 k-mesh): 5 s on 4 vCPUs (AMD EPYC).", "Our DFT code, HSE06 single point with band energies (8 atoms, 75 k-points, bands at 2 k-points): 18 s on 16 vCPUs (AMD EPYC).", "Our DFT code, r²SCAN single point with band energies (8 atoms, 6×6×6 k-mesh, bands at 4 k-points): 6 s on 4 vCPUs (AMD EPYC).", "Our DFT code, r²SCAN DFPT Γ-point phonons, permittivity and Born charges with their ground state (8 atoms, 5×5×5 k-mesh, further k-points of its own for the field's response): 35 s on 4 vCPUs (AMD EPYC).", "pydefect, finite-size charge corrections, 18 runs: 2 to 4 s each on 4 vCPUs, summing to 52 s.", "Its runs, timed or not, include those on the perfect crystal, and the semilocal search for the defect's structures."]}}